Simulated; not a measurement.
{"formula": "Sc2CuSn6", "space_group": "Cmmm", "property": "optical response and colour of a metal", "method": {"name": "r²SCAN", "program": "dft", "known_error": "In our tests on 21 metals, its reflectance near 633 nm missed the measured one by 4 percentage points in the median, but by 19 to 28 in copper, TiN and AuAl₂, and in an earlier test by 38 in VN."}, "notes": ["The spectrum is that of independent particles, without local fields or spin–orbit coupling. The free electrons' damping isn't calculated, but taken as 0.1 eV. The transitions between bands are smeared by 0.1 eV, and their lifetimes, which would smooth peaks and dips, are left out.", "A reflectance is a flat surface's at normal incidence, and the colour is that of its mirror reflection in daylight. They and ε are means over polarisations. The film is free-standing and has that mean ε, and the sunlight is AM1.5G. The sphere is far smaller than the wavelength, and a value for a range is a mean over photon energy.", "The lowest plasmon is taken as the first energy at which ε₁ rises through zero with an ε₂ under 2, or under 5 if that zero is sharp. The strongest peak of energy loss can lie far higher. Over 8 eV ε₁ often grazes zero, so the plasmon can be many eV wide, and another zero could have counted. Its energy hasn't been tested against measurement.", "The remaining notes are on the crystal's structure and ground state.", "r²SCAN puts grey tin, the reference for Sn, about 0.1 eV per atom too far below white tin, the metal (against the real difference in Mehl et al., arXiv:2010.07168). So a metal's formation energy can be about 0.1 eV too high for each Sn atom, as our fit to measured intermetallics also finds, with a wide scatter. That changes its energy above the hull only where elemental Sn is a competing phase."], "values": {"unscreened_plasma_energy_of_free_electrons_eV": 4.37, "least_unscreened_plasma_energy_over_polarisations_eV": 3.14, "polarisation_of_plasmon_and_onset": "along a", "lowest_plasmon_eV": 14.09, "interband_onset_eV": null, "reflectance_percent": {"450 nm": 65, "550 nm": 67, "633 nm": 67, "650 nm": 67}, "permittivity_at_633_nm": {"ε1": -9.9, "ε2": 32}, "interband_ε2": {"0.5 eV": 89, "0.75 eV": 70, "1 eV": 47, "1.25 eV": 46, "1.5 eV": 42, "2 eV": 31, "3 eV": 16, "5 eV": 8.0}, "plasmonic_quality_−ε1/ε2_at_633_nm": 0.31, "colour_CIELAB": {"L*": 85, "a*": 0, "b*": 1, "C*": 1}, "sunlight_absorbed_by_an_opaque_piece_percent": 31, "daylight_through_a_10_nm_film_percent": 14, "width_of_hyperbolic_range_eV": 0.0, "absorption_of_a_small_sphere_in_water_um2_per_um3": {"400 to 700 nm": 11, "700 to 1350 nm": 3.3}, "mean_interband_ε2_from_800_to_2500_nm": 57}, "structure": {"cell": {"a": 4.344, "b": 21.817, "c": 4.362}, "sites": [["Sc", "4i", 0, 0.1789, 0], ["Cu", "2c", 0.5, 0, 0.5], ["Sn", "4i", 0, 0.4253, 0], ["Sn", "4j", 0, 0.0752, 0.5], ["Sn", "4j", 0, 0.2954, 0.5]], "relaxed_in": "r²SCAN", "starting_structure": "a calculated one, made by putting other elements into a structure from the Materials Project or the Crystallography Open Database and relaxing it with the learned potential PET-OMat"}, "ground_state": {"method": "r²SCAN", "program": "dft", "energy_above_hull_meV_per_atom": 76, "magnetic_order": "none"}, "notes_on_the_results": {"notes": ["The free electrons' plasma energy is 4.37 eV (5.1 along a, 3.1 along b and 4.7 along c). The plasmon is given for light polarised along a, where the crystal conducts best. With the transitions between bands, the lowest plasmon lies at 14.09 eV, where that polarisation's ε₁ rises through zero and ε₂, with the free electrons' part, is 0.19.", "For light polarised along a, the ε₂ of the transitions between bands is already over 1 at 0.3 eV, the lowest energy that is looked at, so no onset is given. A clear window, in which it stays under 1 just above the plasmon, is looked for only where the plasmon lies under 5 eV.", "At 633 nm, depending on the polarisation, it reflects 68% along a, 68% along b and 64% along c, a contrast of 4 points.", "The absorption of a small sphere of it in water has no strong, clear peak between 0.5 and 5 eV, but rises to 61 μm² per μm³ by 5 eV. The sphere's plasmon needs ε₁ near −3.5 and a small ε₂.", "From 0.43 eV to 1.40 eV, ε₁ is negative for one polarisation and positive for another. But to count as hyperbolic it has to be larger in size than ε₂ in both, and no such range is 0.05 eV wide. Within that stretch it comes nearest at 1.12 eV, where ε is −16 + 43i along a, 25 + 53i along b and −24 + 40i along c."]}, "run_times": {"this_property": ["r²SCAN single point with independent-particle optics (9 atoms, 280 k-points, 132 bands, k·p interpolation between the k-points): 2.4 min on 4 vCPUs (AMD EPYC)."]}}